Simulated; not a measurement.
{"step": "cyclo[C(CH2CH3)(SiH2)CHCHCHCH]* → (EtCp)* + SiH2*", "abbreviations": {"EtCp": "ethylcyclopentadienyl, C7H9"}, "face": "δ-Ni₂Si(100)", "about": "Part of a network of reactions for the thermal atomic layer deposition of Ni2Si on itself. The slab was cut from the crystal at rev-vdW-DF2's lattice (a = 5.016, b = 3.715, c = 7.040 Å), and is 6.9 Å thick, with its lowest 44% of atoms held and Ni outermost. In rev-vdW-DF2 it had the lowest surface energy, by only 1 to 3%, of 57 endings of 9 low-index faces that aren't polar, each in its smallest cell, at chemical potentials midway between those of the film's equilibria with its two neighbouring solids. In rev-vdW-DF2's tests of this slab with Cl, CO and an adatom, a finer k-mesh than the energies' moved an energy of adsorption by up to 0.007 eV (0.5%), a wider cell (where the site was the same) by 0.009 eV (0.7%), and more held layers by 0.07 eV (5.0%), where the percentages are of those energies' mean size. The film is taken to be this form of the crystal, though it may grow in another, or be amorphous.", "method": "Plane-wave PAW DFT in our DFT code. rev-vdW-DF2 made the structures and vibrations, from starts that learned potentials proposed, and r²SCAN+rVV10, optB88-vdW and RPBE are single points on those structures. optB88-vdW is close kin to rev-vdW-DF2, so their agreement shows little, and RPBE has no dispersion, so it binds large fragments too weakly. A star marks what is adsorbed. Each fragment is alone in its cell on a clean face, where a film that grows is crowded and rough. Energies are electronic, with no zero-point energy unless they say so. The slab is Ni48Si24, with its lowest 32 atoms held, in a cell of 1.05 nm² by 25 Å, with a dipole correction. Its k-mesh is 2×2 shifted for structures and 3×3 for energies, which are extrapolated from a Gaussian smearing of 0.2 eV. Each energy had a search for lower electronic states. rev-vdW-DF2's also tested for a magnet, and the other methods have spin only where it found one. Wavenumbers are with the slab held still, so by the reduced mass the stretch of a bond to one of its atoms is too low, by up to about half where that atom is much the lighter. Reactants and products are each at their lowest found, and apart, from runs that aren't among those timed here. Atoms count as bonded within 1.22 times the sum of their covalent radii plus 0.1 Å, and hollows of different stacking aren't told apart.", "search": "The learned potential PET-MAD began 18 scans and 40 guesses with the bonds half made, and refined the lowest, which it also tried at 24 other places. Another learned potential climbed from 32 copies of the lowest tops. DFT tried 4 of the lowest paths, and a lower one may exist. Moves between sites and conformers are taken to be faster than the step. One calculator jumped between all these structures, which is the likely cause of any warning on its trajectory's energy.", "known_errors": ["Against 15 barriers of small molecules on Ru, Rh, Ir and NiAl, derived from measurements (three are those of functionals that match molecular beams, one of them RPBE), the mean absolute error was 0.41 eV (46% of the mean size) in rev-vdW-DF2, 0.50 (55%) in r²SCAN+rVV10, 0.35 (39%) in optB88-vdW and 0.16 (18%) in RPBE. On average rev-vdW-DF2 put the 7 from the gas 0.56 eV (77%) too low, the 5 splittings on the surface 0.29 eV (31%) too low and the 3 recombinations 0.28 eV (22%) too high. In rev-vdW-DF2, 29 differences between them of over 0.2 eV (0.87 on average) were 58% off, and 86% had the right sign. So rev-vdW-DF2 missed our pass mark (0.2 eV and 25%, with differences under 50% off and 85% right in sign). RPBE met it. Trends between faces are barely tested. No measured case had a halogen, a precursor or a large ligand, or was on Mo or a silicide.", "A random 162 steps were searched again on PET-MAD alone, about three times as hard and from another seed. In rev-vdW-DF2 its top was over 0.1 eV lower (about 14% of a typical barrier) in 24, and that much higher in 11. Only 10 of the lower ones were converged saddles that lead to the products, and those were at most 0.5 eV lower.", "As a test of the program alone, VASP made r²SCAN+rVV10 single points on the same structures for 1099 steps of smaller fragments without spin. Its barriers differed from our DFT code's by a mean 0.004 eV (0.6% of their mean size), and by at most 0.03."], "outcome": "The top is a saddle that was converged on DFT's forces, with a negative curvature along its mode. DFT relaxations from its two sides gave the structures before and after it. Those could stop at 0.05 eV/Å, so either may be a shelf and no true minimum.", "top_above_the_reactants_eV": {"rev-vdW-DF2": 1.03, "r²SCAN+rVV10": 1.07, "optB88-vdW": 1.1, "RPBE": 1.0, "range": "0.10 eV, 10% of their mean size (0.07 eV without RPBE)"}, "reaction_energy_eV": {"rev-vdW-DF2": -0.06, "r²SCAN+rVV10": -0.13, "optB88-vdW": -0.13, "RPBE": -0.1, "range": "0.07 eV, 67% of their mean size (0.07 eV without RPBE)", "signs": "agree"}, "rates": {"about": "By transition-state theory, at kT/h over the highest in free energy of the top and the two sides, with no tunnelling, diffusion or count of equivalent paths. Where two fragments meet, a constant is per site, and is to be multiplied by both coverages. The adsorbate's atoms vibrate harmonically on a rigid slab, with imaginary modes and those under 50 cm⁻¹ raised to that, which understates the entropy of what is loosely bound.", "°C": [200, 300, 400], "forward": {"rev-vdW-DF2_zero_point_change_to_the_top_eV": -0.13, "rev-vdW-DF2_prefactor_over_the_top_at_300_°C_per_s": "3.4e+13", "log10_rate_constant_per_s": {"rev-vdW-DF2": [3.8, 5.6, 6.9], "r²SCAN+rVV10": [3.4, 5.2, 6.5], "optB88-vdW": [3.1, 5.0, 6.3], "RPBE": [4.2, 5.9, 7.1], "range": [1.1, 0.9, 0.8], "range_without_RPBE": [0.7, 0.6, 0.6]}}, "backward": {"rev-vdW-DF2_zero_point_change_to_the_top_eV": -0.12, "rev-vdW-DF2_prefactor_over_the_top_at_300_°C_per_s": "1.7e+12", "log10_rate_constant_per_s": {"rev-vdW-DF2": [1.8, 3.7, 5.0], "r²SCAN+rVV10": [0.7, 2.7, 4.2], "optB88-vdW": [0.3, 2.4, 3.9], "RPBE": [1.8, 3.6, 4.9], "range": [1.5, 1.3, 1.1], "range_without_RPBE": [1.5, 1.3, 1.1]}}}, "in_rev-vdW-DF2": {"apart": {"cyclo[C(CH2CH3)(SiH2)CHCHCHCH]*": "Si to 3 Ni and 2 Si; H to 1 Ni (×2); C to 1 Ni (×4)", "(EtCp)*": "C to 1 Ni (×4)", "SiH2*": "Si to 3 Ni and 2 Si; H to 1 Ni"}, "along_the_path": {"before": {"eV_against_the_top_on_the_structures_mesh": -1.05, "parting_C8–Si9_Å": 1.94, "bonded": "Si to 3 Ni and 2 Si; H to 1 Ni (×2); C to 1 Ni (×4)"}, "top": {"eV_against_the_top_on_the_structures_mesh": 0.0, "parting_C8–Si9_Å": 3.16, "bonded": "Si to 3 Ni and 1 Si; H to 1 Ni (×2); C to 1 Ni (×2); C to 2 Ni (×2)"}, "after": {"eV_against_the_top_on_the_structures_mesh": -0.66, "parting_C8–Si9_Å": 5.62, "bonded": "C to 1 Ni (×5); Si to 3 Ni and 1 Si; H to 1 Ni (×2)"}}, "at_the_top": {"bonds_to_the_slab_Å": {"Si9–Ni(s)": [2.22, 2.22, 2.36], "Si9–Si(s)": [2.78], "H10–Ni(s)": [1.61], "H11–Ni(s)": [1.61], "C12–Ni(s)": [2.17], "C14–Ni(s)": [2.14, 2.15], "C16–Ni(s)": [2.14, 2.15], "C18–Ni(s)": [2.17]}, "own_bonds_Å": {"C1–C5": 1.54, "C5–C8": 1.51, "Si9–H10": 1.71, "Si9–H11": 1.71, "C8–C12": 1.43, "C12–C14": 1.46, "C14–C16": 1.51, "C8–C18": 1.43, "C16–C18": 1.46}, "bader_charge_e": -0.34, "bader_charges_e": {"C1": 0.03, "C5": 0.06, "C8": -0.04, "Si9": 1.02, "C12": -0.11, "C14": -0.23, "C16": -0.23, "C18": -0.11}, "work_function_eV": {"clean": 4.95, "with_it": 4.09}, "d_band_centre_of_the_bonded_atoms_when_clean_eV": -1.5, "largest_move_of_a_slab_atom_Å": 0.49, "wavenumbers_cm-1": "43i 54 81 127 151 152 195 225 251 270 292 293 373 376 396 421 565 599 626 736 777 782 784 853 874 895 910 932 936 942 950 1016 1025 1032 1142 1156 1177 1227 1272 1281 1330 1351 1399 1429 1442 1453 1475 1481 2559 2568 2933 2943 2971 3011 3016 3072 3073", "structure_Å": "C1 0.00 0.00 4.78; H2 -1.09 0.14 4.86; H3 0.47 0.50 5.64; H4 0.20 -1.08 4.85; C5 0.54 0.57 3.46; H6 0.35 1.66 3.44; H7 1.64 0.44 3.43; C8 -0.11 -0.11 2.28; Si9 1.87 1.98 0.98; H10 1.67 3.58 1.53; H11 3.48 1.86 1.53; C12 -1.45 0.16 1.87; H13 -2.04 0.97 2.30; C14 -2.04 -1.05 1.33; H15 -3.05 -1.38 1.75; C16 -0.94 -2.10 1.33; H17 -1.22 -3.12 1.75; C18 0.24 -1.44 1.87; H19 1.08 -1.98 2.30; Ni(s) 1.66 1.75 -1.36; Si(s) 3.26 3.44 -0.94; Ni(s) 1.03 3.81 0.07; Ni(s) 3.75 1.24 0.07; Ni(s) -1.97 0.45 -0.21; Ni(s) -3.73 -1.34 0.03; Ni(s) 0.55 -1.94 -0.21; Ni(s) -1.14 -3.79 0.03"}}, "run_times": ["a search for a fragment's poses with the learned potential PET-MAD (91 atoms): 824 s on 16 vCPUs (Intel Xeon).", "a search for a step's saddles with the learned potential PET-MAD (91 atoms): 1,312 s on 16 vCPUs (AMD EPYC).", "rev-vdW-DF2 search for a saddle and its ends in our DFT code, with the learned potential PET-MAD choosing the steps, 2 runs (91 atoms): 564 to 2,035 s each on 16 vCPUs (AMD EPYC).", "rev-vdW-DF2 relaxation of a slab in our DFT code (72 atoms): 23 s on 16 vCPUs (AMD EPYC).", "rev-vdW-DF2 single point on a slab in our DFT code, with a search for lower electronic states, 3 runs (72 to 91 atoms): 17 to 937 s each on 16 vCPUs (AMD EPYC, Intel Xeon).", "r²SCAN+rVV10 single point on a slab in our DFT code, with a search for lower electronic states, 2 runs (72 to 91 atoms): 100 to 446 s each on 16 vCPUs (AMD EPYC, Intel Xeon).", "optB88-vdW single point on a slab in our DFT code, with a search for lower electronic states, 2 runs (72 to 91 atoms): 37 to 161 s each on 16 vCPUs (AMD EPYC, Intel Xeon).", "RPBE single point on a slab in our DFT code, with a search for lower electronic states, 2 runs (72 to 91 atoms): 30 to 51 s each on 16 vCPUs (AMD EPYC, Intel Xeon).", "searches for saddles and their ends with a learned potential, and not DFT (91 atoms): 23 s on one shared H100.", "rev-vdW-DF2 force constants of an adsorbate by finite differences in our DFT code, 4 runs (91 atoms): 395 to 1,929 s each on 16 vCPUs (AMD EPYC, Intel Xeon)."]}